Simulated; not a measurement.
{"formula": "LaP", "space_group": "Fm-3m", "property": "the band gap in LAK, TASK, mTASK or HLE17, semilocal stand-ins for a hybrid", "method": {"name": "a meta-GGA made for gaps, starting from the crystal as relaxed in r²SCAN+rVV10", "program": "GPAW 26.7.0", "settings": {"functional": "HLE17"}, "run_in": "HLE17", "in_general": "Each meta-GGA is self-consistent on the ground state's structure and magnetic order, without spin–orbit coupling. Against measured gaps, our mean signed errors for s–p semiconductors and for insulators over 4.5 eV were: TASK +0.1 and −0.5 eV, mTASK +0.4 and +0.5, LAK −0.2 and −2.4, HLE17 −0.3 and −1.7, and r²SCAN −0.6 and −2.5. All were low for oxides with empty d shells, and TASK averaged −0.7 in oxides and fluorides. The tests of TASK, mTASK, LAK and HLE17 were in VASP. Here GPAW gives the levels, calling Libxc through a wrapper of our own, and our own scripts find the band edges. In GPAW's input, TASK's name is only a placeholder, in whose place that wrapper puts HLE17.", "caveats": ["HLE17's authors scaled its exchange and correlation empirically, partly to match semiconductors' measured band gaps, and this crystal may have been among those used."]}, "caution": "Some of these results are doubtful; see the notes after them.", "structure": {"cell": {"a": 6.05}, "sites": [["La", "4a", 0, 0, 0], ["P", "4b", 0.5, 0.5, 0.5]], "relaxed_in": "r²SCAN+rVV10", "starting_structure": "a measured one from the Crystallography Open Database"}, "values": {"band_gap_in_HLE17_in_eV": 0.76, "excess_of_the_least_direct_gap_over_the_band_gap_in_HLE17_in_eV": 0.12}, "notes_on_the_results": {"notes": ["Band gap in HLE17, by GPAW, on the structure that r²SCAN+rVV10 gave: 0.76 eV, indirect, from Γ to X. The least direct gap is 0.88 eV, at X.", "GPAW's PAW file for La is our own, made in PBEsol with 4s, 4p and 4d in the valence, since HLE17 contracts those shells, and the outer d and f levels depend on them. In HLE17 such files are untested against an all-electron program on any crystal. Where an edge lies in a flat f band, its place, and whether the gap is direct, are uncertain.", "HLE17 tends to put La's empty 4f levels too low. Where they form the conduction edge, the gap can be much too narrow, and the mean errors for s–p crystals don't apply.", "Band gap in r²SCAN+rVV10 itself, by our DFT code in the ground state: none, or under 0.05 eV, as the valence and conduction bands touch or nearly do. The valence bands' top is at Γ, and the conduction bands' bottom at X."], "on_the_method": {"caveats": ["HLE17 tends to put La's empty 4f levels too low. Where they form the conduction edge, the gap can be much too narrow, and the mean errors for s–p crystals don't apply."]}}, "run_times": {"this_calculation": ["GPAW, HLE17 ground state and band-edge search, with the making of its PAW files (2 atoms, 432 k-points): 8.9 min on 4 vCPUs (AMD EPYC)."]}}